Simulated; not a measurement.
{"formula": "NaIO4", "space_group": "I4_1/a", "property": "band gap under pressure", "method": {"name": "r²SCAN, from cells of slightly less and more volume with the shape and atoms relaxed, at 0 K", "program": "dft", "known_error": "In our tests of r²SCAN on nine mostly stiff crystals without moments, the gap's dE/d ln V was on average 1.0 eV from the measured one and its dE/dP 7 meV per GPa, though a soft crystal's error per GPa can be many times that."}, "notes": ["The slopes leave out spin–orbit coupling, which can change them.", "The remaining notes are on the crystal's structure and ground state.", "The gap in r²SCAN is typically 20 to 30% too narrow, by our tests."], "caution": "Some of these results are doubtful; see the notes after them.", "structure": {"origin_choice": 2, "cell": {"a": 5.32, "c": 11.828}, "sites": [["Na", "4a", 0, 0.25, 0.125], ["I", "4b", 0, 0.25, 0.625], ["O", "16f", 0.1519, 0.0138, 0.7066]], "relaxed_in": "r²SCAN", "starting_structure": "a measured one from the Crystallography Open Database"}, "values": {"gap_slope_with_pressure_meV_per_GPa": -25.0, "gap_slope_with_log_volume_eV": 0.85, "least_direct_gap_slope_with_log_volume_eV": 0.66, "hydrostatic_bulk_modulus_GPa": 33.8}, "ground_state": {"method": "r²SCAN", "program": "dft", "energy_above_hull_meV_per_atom": 111, "band_gap_eV": 2.66, "band_gap_with_spin_orbit_eV": 2.66, "magnetic_order": "none"}, "notes_on_the_results": {"notes": ["With 2% less and more volume (steps of 0.02 in ln V), and the shape and atoms relaxed, the pressure changes by +0.72 and −0.64 GPa, which is a bulk modulus of 33.8 GPa. Each 1% of volume changes a by 0.31% and c by 0.38%.", "The r²SCAN gap changes by −17 meV when squeezed and by +16 meV when stretched, so dE/d ln V is 0.85 eV and dE/dP is −25.0 meV per GPa.", "The least direct gap changes by −13 meV when squeezed and by +14 meV when stretched, so its dE/d ln V is 0.66 eV and its dE/dP is −19.6 meV per GPa.", "A slope of under 1 eV in the volume is within the method's error, so even its sign is unsure."]}, "run_times": {"this_property": ["r²SCAN relaxation in a fixed cell, 5 runs (12 atoms, 245 k-points): from 5 s (1 step) to 8 s (3 steps) on 16 vCPUs (AMD EPYC), summing to 34 s.", "r²SCAN single point with band energies, 3 runs (12 atoms, 75 k-points, bands at 25 k-points): 8 to 10 s each on 4 vCPUs (AMD EPYC), summing to 26 s.", "Together these used 11 vCPU-minutes."]}}